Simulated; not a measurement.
{"formula": "YMgPd2As2", "space_group": "P6_3/mmc", "property": "orbital make-up of the electronic states", "method": {"name": "r²SCAN, with Löwdin's projections of the states", "program": "our DFT code", "known_error": "In our tests on 61 crystals, our DFT code and VASP agreed within 0.05 eV on a centre and 1 point on a share nine times in ten, but another choice of orbitals often changes a share by 10 to 60% of itself, and typically moves a centre by 0.1 eV, or by 0.3 for an early metal's d and 0.7 for a metal's p."}, "notes": ["Our DFT code projects the states on free atoms' orbitals, made orthogonal by Löwdin's method, and our own script averages over energy, so counts and shares are approximate.", "A shell's centre is the mean energy of the middle 80% of its filled states, over all its element's atoms, and its marks are the means around their 10% and 90% points. Its count includes its share of the bonds, so a formally empty shell has one too.", "Energies are from the Fermi level, and states are counted down to −12 eV, or −17 for Y 4d, As 4s and As 4p. A shell may have gaps between its marks, so its centre is a mean and needn't be a level. Weight in a distant band can pull a mark far out, and the centre too.", "Densities of states are of both spins, and are converged to about 5%, except beside narrow peaks and in dips. Those at the Fermi level are averaged over about 0.1 eV, so beside a steep edge they take in its tail.", "The rest of the states lies in shells that aren't named, such as most elements' outer s, or in no orbital, as between the atoms. Most metals' empty p shells aren't projected on, so their neighbours' counts and shares take in part of that weight.", "The d shell of Y is wide enough to take in part of the neighbours' states, so its weight in the filled states and at the Fermi level can be too high."], "structure": {"cell": {"a": 4.278, "c": 13.804}, "sites": [["Y", "2b", 0, 0, 0.25], ["Mg", "2a", 0, 0, 0], ["Pd", "4f", "1/3", "2/3", 0.0964], ["As", "4f", "1/3", "2/3", 0.6251]], "relaxed_in": "r²SCAN", "starting_structure": "a calculated one, made by putting other elements into a structure from the Materials Project or the Crystallography Open Database and relaxing it with the learned potential PET-OMat"}, "values": {"filled_shells": {"Y 4d": {"electrons_per_atom": 2.1, "centre_eV": -3.03, "lower_mark_eV": null, "upper_mark_eV": -0.6}, "Pd 4d": {"electrons_per_atom": 9.4, "centre_eV": -3.52, "lower_mark_eV": -5.3, "upper_mark_eV": -1.8}, "As 4s": {"electrons_per_atom": 1.6, "centre_eV": -11.84, "lower_mark_eV": -12.4, "upper_mark_eV": -7.0}, "As 4p": {"electrons_per_atom": 4.0, "centre_eV": -3.86, "lower_mark_eV": -6.0, "upper_mark_eV": -0.9}}, "states_at_the_fermi_level_per_eV_per_atom": 0.23, "mean_states_per_eV_per_atom_in_ranges_from_the_fermi_level": {"−1.5 to 0 eV": 0.42, "−0.3 to 0 eV": 0.29, "0 to 0.3 eV": 0.22, "0 to 1.5 eV": 0.3}, "shares_at_the_fermi_level_percent": {"As 4p": 44, "Pd 4d": 25, "Y 4d": 19, "As 4s": 2, "the rest": 10}, "states_at_the_fermi_level_per_eV_per_atom_of_its_element": {"Y 4d": 0.26, "Pd 4d": 0.17, "As 4s": 0.016, "As 4p": 0.3}}, "ground_state": {"method": "r²SCAN", "program": "our DFT code", "energy_above_hull_meV_per_atom": 61, "magnetic_order": "none"}, "notes_on_the_results": {"notes": ["Part of Y 4d lies far down, among the s bands, which pull its lower mark down to −9.0 eV, so that isn't given as a value.", "Within 1.5 eV of the Fermi level the density of states, per eV and atom and averaged over about 0.1 eV, is highest (0.69) at +1.35 eV. Within 1.5 eV of the Fermi level it is lowest (0.16) at +0.70 eV."]}, "run_times": {"this_property": ["Our DFT code, r²SCAN single point with density of states (12 atoms, 300 k-points, 1,620-point k-mesh for the density of states): 30 s on 16 vCPUs (Intel Xeon)."]}}